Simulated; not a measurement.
{"formula": "In4GeS4", "space_group": "Pa-3", "property": "band gap", "method": {"name": "HSE06, without phonons or spin–orbit coupling, but for the values that name the coupling", "program": "dft", "known_error": "In our tests on 150 semiconductors to which it gave 1 to 4 eV, HSE06 missed the measured gap by 0.3 eV on average, and was up to about 1 eV too narrow in ionic ones."}, "values": {"band_gap_eV": 2.02, "gap_type": "direct", "valence_top_at": "Γ", "conduction_bottom_at": "Γ", "least_direct_gap_eV": 2.02, "band_gap_with_spin_orbit_eV": 1.98}, "structure": {"cell": {"a": 12.304}, "sites": [["In", "8c", 0.2237, 0.2237, 0.2237], ["In", "24d", 0.0355, 0.5603, 0.7256], ["Ge", "8c", 0.1009, 0.1009, 0.1009], ["S", "8c", 0.4234, 0.4234, 0.4234], ["S", "24d", 0.0771, 0.7464, 0.1691]], "relaxed_in": "r²SCAN", "starting_structure": "a measured one from the Crystallography Open Database"}, "ground_state": {"method": "r²SCAN", "program": "dft", "energy_above_hull_meV_per_atom": 0, "band_gap_eV": 1.62, "magnetic_order": "none"}, "notes_on_the_results": {"notes": ["The gap with spin–orbit coupling is HSE06's, less the 0.04 eV that the coupling takes from the gap in r²SCAN on this structure."]}, "run_times": {"this_property": ["HSE06 single point (72 atoms, 4 k-points): 35 s on 32 vCPUs (AMD EPYC).", "r²SCAN+SOC single point with band energies (72 atoms, 2×2×2 k-mesh, with a search for the band edges over many further k-points): 2.4 min on 16 vCPUs (AMD EPYC).", "Together these used 57 vCPU-minutes.", "Of these, the runs added for a study of the band edges with spin–orbit coupling (methods run: r²SCAN+SOC) used 39 vCPU-minutes.", "A calculation may also rest on runs that weren't added for it."]}}